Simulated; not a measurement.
{"formula": "MgZnSn2As4", "space_group": "I-4", "property": "infrared spectrum", "method": {"name": "r²SCAN+rVV10, from the harmonic vibrations at Γ and the Born charges, with the response to a field in r²SCAN", "program": "dft", "known_error": "In our tests of r²SCAN on 200 measured infrared and Raman lines of 41 crystals, half of the frequencies were within 1.6% and nine in ten within 7%, soft ones worst, but no intensity was compared with a measurement."}, "notes": ["By symmetry, the optical modes are 3A, seen in Raman spectra alone; and 6B + 6E, seen in both Raman and infrared spectra.", "The lines are at their harmonic, transverse frequencies. Stability away from Γ wasn't calculated. Only some are described one by one, mostly the strongest. Intensities are areas, averaged over directions and for a mole of the formula as it's written. A relative one has the largest as 100. Brackets give the direction of the field that is absorbed. Only the main shares of the kinetic energy are given. A line with no motion named may still stretch bonds.", "The values leave out spin–orbit coupling."], "caution": "The crystal's structure or ground state is in some doubt; see the notes after the results.", "values": {"infrared_active_lines": 12, "strongest_line_cm-1": 294, "its_intensity_km_per_mol": 476, "total_intensity_km_per_mol": 1599, "highest_polar_longitudinal_frequency_cm-1": 319, "lines": [{"frequency_cm-1": 63, "symmetry": "E (⊥ c)", "relative_intensity": 0, "raman_active": true, "kinetic_energy": "As 43%, Sn 35%, Zn 16%"}, {"frequency_cm-1": 180, "symmetry": "E (⊥ c)", "relative_intensity": 6, "raman_active": true, "kinetic_energy": "Zn 41%, Sn 32%, As 18%", "motion": "stretches Zn–As"}, {"frequency_cm-1": 199, "symmetry": "B (∥ c)", "relative_intensity": 7, "raman_active": true, "kinetic_energy": "Sn 48%, Zn 31%, As 17%"}, {"frequency_cm-1": 221, "symmetry": "E (⊥ c)", "relative_intensity": 72, "raman_active": true, "kinetic_energy": "As 60%, Sn 28%"}, {"frequency_cm-1": 226, "symmetry": "E (⊥ c)", "relative_intensity": 47, "raman_active": true, "kinetic_energy": "As 61%, Sn 35%"}, {"frequency_cm-1": 227, "symmetry": "B (∥ c)", "relative_intensity": 6, "raman_active": true, "kinetic_energy": "As 72%, Sn 20%"}, {"frequency_cm-1": 230, "symmetry": "B (∥ c)", "relative_intensity": 51, "raman_active": true, "kinetic_energy": "As 62%, Sn 23%"}, {"frequency_cm-1": 294, "symmetry": "E (⊥ c)", "relative_intensity": 100, "raman_active": true, "kinetic_energy": "Mg 75%, As 24%", "motion": "stretches Mg–As"}, {"frequency_cm-1": 311, "symmetry": "B (∥ c)", "relative_intensity": 44, "raman_active": true, "kinetic_energy": "Mg 75%, As 25%", "motion": "stretches Mg–As"}], "all_absorbing_lines_cm-1": [63, 78, 91, 94, 180, 199, 221, 226, 227, 230, 294, 311], "their_relative_intensities": [0, 1, 1, 2, 6, 7, 72, 47, 6, 51, 100, 44]}, "structure": {"cell": {"a": 5.942, "c": 11.85}, "sites": [["Mg", "2a", 0, 0, 0], ["Zn", "2c", 0, 0.5, 0.25], ["Sn", "2b", 0, 0, 0.5], ["Sn", "2d", 0, 0.5, 0.75], ["As", "8g", 0.2375, 0.2592, 0.1288]], "relaxed_in": "r²SCAN+rVV10", "starting_structure": "a calculated one from the Open Quantum Materials Database"}, "ground_state": {"method": "r²SCAN+rVV10", "program": "dft", "energy_above_hull_meV_per_atom": 8, "magnetic_order": "none"}, "notes_on_the_results": {"notes": ["The Born charges, as means over directions and each element's atoms, are 1.78 for Mg, 1.97 for Zn, 2.42 for Sn and −2.15 for As.", "The remaining notes are on the crystal's structure and ground state.", "At its size, the gap in r²SCAN+rVV10 is typically 20 to 40% too narrow, by our tests, and can be under half the real one."]}, "run_times": {"this_property": ["r²SCAN+rVV10 finite-difference Γ-point phonons with their ground state (8 atoms, 200 k-points): 4.0 min on 16 vCPUs (AMD EPYC).", "r²SCAN DFPT permittivity and Born charges with their ground state (8 atoms, 200 k-points, 4,400-point k-mesh for the field's response in a reduced basis): 14 min on 32 vCPUs (AMD EPYC).", "Together these used 8.4 vCPU-hours."]}}